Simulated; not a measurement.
{"formula": "AgI", "space_group": "P4/nmm", "property": "one free layer's structure and bands, and the energy to peel it off the crystal", "method": {"name": "r²SCAN+rVV10, with HSE06 for the gap that is marked so", "program": "dft", "known_error": "In our tests its exfoliation energies lay within the wide scatter of measurements for three crystals and 35% under the one measurement for a fourth, the gaps of 11 monolayers were on average a fifth narrower than tunnelling spectra give on a substrate (which itself narrows them), and the ionisation energies of three dichalcogenides were within 0.15 eV of the usual values on a substrate, so that with the narrow gaps their affinities came out 0.4 to 0.6 eV too large, while wide-gap BN's ionisation energy was 1.5 eV too small. Those tests were all without HSE06."}, "notes": ["The layer's other figures leave out spin–orbit coupling.", "The shortest contact between the crystal's layers is I–I.", "The layer was relaxed with about 14 Å of vacuum between its images, keeping its symmetry, and wasn't tested for distortions or unstable vibrations. Its cell is converged to about 0.3% by its stress, with any steps made between relaxations in fixed cells.", "The space group and the ground state are the bulk crystal's, as are the sizes of the errors in the later notes, though their warnings about the method hold for the layer too.", "The remaining notes are on the crystal's structure and ground state.", "r²SCAN+rVV10 puts Cu's and Ag's filled d levels too high, so such a compound's gap is typically 1 to 2 eV too narrow, and can close.", "With spin–orbit coupling a gap in r²SCAN+rVV10 is usually too narrow, so it needn't be nearer the real one than the gap without."], "caution": "Some of these results are doubtful; see the notes after them.", "structure": {"free_layer": {"layer_group_in_its_standard_setting": "p4/nmm", "cell": {"a": 4.344, "b": 4.344, "gamma": 90.0}, "columns": ["element", "x", "y", "height_Å"], "atoms": [["Ag", 0.0, 0.5, 0.0], ["Ag", 0.5, 0.0, 0.0], ["I", 0.5, 0.5, -1.912], ["I", 0.0, 0.0, 1.912]], "relaxed_in": "r²SCAN+rVV10"}, "bulk_crystal": {"origin_choice": 2, "cell": {"a": 4.394, "c": 6.44}, "sites": [["Ag", "2a", 0.75, 0.25, 0], ["I", "2c", 0.25, 0.25, 0.2912]], "relaxed_in": "r²SCAN+rVV10", "starting_structure": "a calculated one from the Materials Project"}}, "values": {"exfoliation_energy_meV_per_Å2": 15.3, "exfoliation_energy_meV_per_atom": 74, "layer_band_gap_eV": 2.49, "layer_gap_is_direct": true, "layer_valence_top_at": "Γ", "layer_conduction_bottom_at": "Γ", "layer_band_gap_hse06_eV": 3.15, "layer_band_gap_with_spin_orbit_eV": 2.24, "layer_ionisation_energy_eV": 5.95, "layer_electron_affinity_eV": 3.45, "layer_magnetic_order": "none", "layer_thickness_between_outermost_nuclei_Å": 3.82, "layer_strain_when_freed_percent": -1.1, "layer_spacing_in_the_crystal_Å": 6.44, "shortest_contact_between_layers_Å": 4.11}, "ground_state": {"method": "r²SCAN+rVV10", "program": "dft", "energy_above_hull_meV_per_atom": 0, "magnetic_order": "none"}, "notes_on_the_results": {"notes": ["Where the edges lie is less sure than the gap, since other valleys may come close.", "In HSE06, by the DFT code, at the same positions and without spin–orbit coupling, the layer's gap is 3.15 eV, direct or nearly so. The crystal's gap in HSE06 is 2.38 eV.", "In the DFT code's r²SCAN+rVV10, the layer's gap is 2.24 eV with spin–orbit coupling and 2.49 eV without."]}, "run_times": {"this_property": ["r²SCAN+rVV10 single point, 5 runs (4 atoms): from 6 s to 9 s (both of those: 36 k-points, cell with vacuum) on 4 vCPUs (AMD EPYC), summing to 38 s.", "r²SCAN+rVV10 relaxation in a fixed cell, 4 runs (4 atoms, 36 k-points, cell with vacuum, 3 steps): 7 to 11 s each on 4 vCPUs (AMD EPYC), summing to 36 s.", "r²SCAN+rVV10 single point with band energies, 4 runs (4 atoms, cell with vacuum): from 7 s (36 k-points, bands at 6 k-points) to 14 s (36 k-points, bands at 42 k-points) on 4 vCPUs (AMD EPYC), summing to 41 s.", "HSE06 single point, 2 runs (4 atoms): 8 s (72 k-points) and 10 s (36 k-points) on 16 vCPUs (AMD EPYC).", "r²SCAN+rVV10+SOC single point with band energies (4 atoms, 32 k-points, bands at 10 k-points, cell with vacuum): 15 s on 4 vCPUs (AMD EPYC).", "r²SCAN+rVV10+SOC single point with band energies (4 atoms, 32 k-points, with a search for the band edges over many further k-points, cell with vacuum): 6 s on 16 vCPUs (AMD EPYC).", "Together these used 15 vCPU-minutes."]}}